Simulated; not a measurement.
{"formula": "Al6(BO3)5F3", "space_group": "P6_3/m", "property": "large polarons", "method": {"name": "r²SCAN, by Fröhlich's model and Feynman's solution of it, from the band masses, the Born charges and the vibrations at Γ", "program": "dft", "known_error": "In our tests on six simple semiconductors and halides, the electrons' coupling lay within 20% of the value that follows from measurements in five (listed by Devreese, arXiv:cond-mat/0004497) and was half of it in CuCl (whose measured phonon we took from memory), and holes, edges of d or f bands and compounds of Pb, Bi or Po weren't tested."}, "notes": ["Masses are in electron masses, at the polar phonons' energy from each band edge, and α is the Fröhlich coupling. The model leaves out short-range forces, which can trap a carrier whatever its α.", "The remaining notes are on the crystal's structure and ground state.", "The gap in r²SCAN is typically 20 to 30% too narrow, by our tests."], "structure": {"cell": {"a": 8.558, "c": 8.172}, "sites": [["Al", "12i", 0.0152, 0.3525, 0.0753], ["B", "4f", "1/3", "2/3", 0.5543], ["B", "6h", 0.2335, 0.231, 0.25], ["O", "6h", 0.3029, 0.1167, 0.25], ["O", "12i", 0.0884, 0.8035, 0.1017], ["O", "12i", 0.1501, 0.561, 0.5545], ["F", "6h", 0.1128, 0.5001, 0.25]], "relaxed_in": "r²SCAN", "starting_structure": "a measured one from the Crystallography Open Database"}, "values": {"electron_frohlich_coupling": 1.94, "electron_polaron_binding_meV": 211, "electron_polaron_mass_m_e": 0.95, "hole_frohlich_coupling": null, "hole_polaron_binding_meV": null, "hole_polaron_mass_m_e": null, "mean_longitudinal_polar_phonon_meV": 106}, "ground_state": {"method": "r²SCAN", "program": "dft", "energy_above_hull_meV_per_atom": 0, "magnetic_order": "none"}, "notes_on_the_results": {"notes": ["ε∞ is 2.68 and ε₀ is 6.27, and 1/ε∞ − 1/ε₀, as a mean over directions, is 0.213. The longitudinal polar modes that screen most lie between 74 and 179 meV.", "Electrons, at Γ: the conductivity mass is 0.65, and α uses ⟨√m⟩² = 0.62. Summed over the polar modes, α is 1.94, and with a mean phonon of 106 meV the length √(ħ/2mω) is 7.6 Å. The polaron is bound by 211 meV, and its mass is 0.95.", "Holes, at M: the conductivity mass is 11, and α uses ⟨√m⟩² = 8.3. Summed over the polar modes, α is 7.10, and with a mean phonon of 106 meV the length √(ħ/2mω) is 2.1 Å. The polaron is bound by 875 meV, and its mass is 260. With the band's anisotropy, the coupling adds to the polaron's mass, to first order, as α = 9.08 would in a round band. By direction and band, the masses run from about 2.7 to 24 or more, so one mass stands for them only roughly. The polaron's binding and mass are unsure, since so strongly coupled a carrier may well trap itself and hop, which a large polaron's model doesn't describe. None of these numbers for the holes counts as a value, since in some directions their band turns back short of the energy at which its mass is fitted, so that the fitted masses jump from one direction to the next.", "Each band within 0.12 eV of an edge is calculated out to 0.4 Å⁻¹ from it, and interpolated smoothly between the calculated directions. The conductivity mass is from the carriers' mean squared speed in those bands, by Boltzmann's weights. Their kT is set to two fifths of the phonons' energy, so that a parabolic band's current would be carried at that energy.", "For the coupling and the range of masses, a band is taken as a parabola in each direction, which understates α and the polaron's mass where it flattens further out. Where it doesn't reach the phonons' energy, the parabola is fitted where it comes nearest to that, and is rough. In the coupling, a split-off band counts by its Boltzmann factor at 300 K, or is left out if it's over 0.04 eV away and flat in some direction. A polaron's mass is the conductivity mass times the factor that Feynman's whole solution gives for the ellipsoid that best fits its band."]}, "run_times": {"this_property": ["r²SCAN DFPT Γ-point phonons, permittivity and Born charges with their ground state (58 atoms, 3×3×3 k-mesh, further k-points of its own for the field's response): 2.7 min on 16 vCPUs (AMD EPYC).", "r²SCAN single point with band energies, 2 runs (58 atoms, 3×3×3 k-mesh): 18 s (bands at 49 k-points) and 45 s (bands at 91 k-points) on 16 vCPUs (AMD EPYC).", "Together these used 60 vCPU-minutes."]}}